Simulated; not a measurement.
{"formula": "AuZn", "space_group": "Pm-3m", "property": "optical response and colour of a metal", "method": {"name": "r²SCAN", "program": "dft", "known_error": "In our tests on 21 metals, its reflectance near 633 nm missed the measured one by 4 percentage points in the median, but by 19 to 28 in copper, TiN and AuAl₂, and in an earlier test by 38 in VN."}, "notes": ["The spectrum is that of independent particles, without local fields or spin–orbit coupling. The free electrons' damping isn't calculated, but taken as 0.1 eV. The transitions between bands are smeared by 0.1 eV, and their lifetimes, which would smooth peaks and dips, are left out.", "A reflectance is a flat surface's at normal incidence, and the colour is that of its mirror reflection in daylight. They and ε are means over polarisations. The film is free-standing and has that mean ε, and the sunlight is AM1.5G. The sphere is far smaller than the wavelength, and a value for a range is a mean over photon energy. The dip is the lowest clear local minimum from 390 to 750 nm, and its place is only rough.", "r²SCAN puts the filled d bands of Au too high, so any transitions from them begin too low, in a true metal by some tenths of an eV.", "The lowest plasmon is taken as the first energy at which ε₁ rises through zero with an ε₂ under 2, or under 5 if that zero is sharp. The strongest peak of energy loss can lie far higher. Over 8 eV ε₁ often grazes zero, so the plasmon can be many eV wide, and another zero could have counted. Its energy hasn't been tested against measurement.", "The remaining notes are on the crystal's structure and ground state.", "A real form can lie above another if it is made at high pressure or temperature. DFT can also misrank two forms, as r²SCAN puts rutile above anatase, and hcp Co above bcc."], "structure": {"cell": {"a": 3.149}, "sites": [["Au", "1a", 0, 0, 0], ["Zn", "1b", 0.5, 0.5, 0.5]], "relaxed_in": "r²SCAN", "starting_structure": "a calculated one from the Open Quantum Materials Database"}, "values": {"unscreened_plasma_energy_of_free_electrons_eV": 9.66, "lowest_plasmon_eV": 11.63, "interband_onset_eV": null, "reflectance_percent": {"450 nm": 66, "550 nm": 65, "633 nm": 68, "650 nm": 73}, "permittivity_at_633_nm": {"ε1": -11, "ε2": 11}, "dip_in_reflectance": {"wavelength_nm": 580, "reflectance_percent": 65}, "interband_ε2": {"0.5 eV": 8.7, "0.75 eV": 17, "1 eV": 12, "1.25 eV": 5.4, "1.5 eV": 4.5, "2 eV": 11, "3 eV": 11, "5 eV": 3.6}, "plasmonic_quality_−ε1/ε2_at_633_nm": 0.98, "colour_CIELAB": {"L*": 85, "a*": 2, "b*": 0, "C*": 2}, "sunlight_absorbed_by_an_opaque_piece_percent": 18, "daylight_through_a_10_nm_film_percent": 27, "absorption_of_a_small_sphere_in_water_um2_per_um3": {"400 to 700 nm": 15, "700 to 1350 nm": 1.3}, "mean_interband_ε2_from_800_to_2500_nm": 10}, "ground_state": {"method": "r²SCAN", "program": "dft", "energy_above_hull_meV_per_atom": 11, "magnetic_order": "none"}, "notes_on_the_results": {"notes": ["The mean ε₁ first rises through zero at 6.20 eV, but with an ε₂ of 3.4 that is too damped to count as a plasmon. With such a loss a zero counts only if its width is under a fifth of its energy, and this one's width is more than that energy. The lowest zero that is sharp, or has little loss, is the plasmon at 11.63 eV.", "Up to 8 eV, the mean ε₂ of the transitions between bands has local peaks of 21 at 0.8 eV and 13 at 2.3 eV. It is already over 1 at 0.3 eV, the lowest energy that is looked at, so no onset is given. A clear window, in which it stays under 1 just above the plasmon, is looked for only where the plasmon lies under 5 eV.", "Between 0.5 and 5 eV, a small sphere of it in water absorbs with its most prominent peak at 4.20 eV, where its cross-section for each volume is 128 μm² per μm³ and ε is −3.3 + 3.5i. The sphere's plasmon needs ε₁ near −3.5 and a small ε₂.", "The remaining notes are on the crystal's structure and ground state.", "The crystal's relaxation began in space group Cmmm with 2 atoms in the primitive cell, and ended within 0.03 Å of the higher symmetry of space group Pm-3m.", "The crystal lies 11 meV per atom above another structure of this formula, one built by analogy with a form of AuBe, in space group P2_13."]}, "run_times": {"this_property": ["r²SCAN single point with independent-particle optics (2 atoms, 1,764 k-points, 441-point k-mesh for the optics, 27 bands, k·p interpolation between the k-points): 20 s on 4 vCPUs (Intel Xeon)."]}}